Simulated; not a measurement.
{"formula": "SrAgP", "space_group": "P6_3/mmc", "property": "point defect", "of": {"defect": "Si on P's site"}, "method": {"name": "r²SCAN supercell at one k-point, searched from several starting structures in PBEsol, corrected for its size, and set against HSE06's band edges", "program": "VASP 6.6.1, with our DFT code for the band edges and the permittivity, and pydefect 0.10.1 for the correction", "known_error": "Twenty-four acceptors' levels were 0.26 eV from measured ones on average, and mostly too deep; formation energies were 0.5 eV off for Schottky and Frenkel pairs, nearly all in halides, and a like calculation of neutral oxygen vacancies was 0.8 eV off."}, "notes": ["Charges from +1 to −1 were calculated, in a supercell of 48 atoms whose images lie 11.3 Å apart. There, at one mean-value k-point, away from Γ, VASP relaxed nine defect structures with PBEsol, and then, with r²SCAN, the best at each charge that the defect held. A relaxation stops, often at its first step in the second functional, once it is predicted to gain under 4 meV more in the first or 8 meV in the second, and that gain is counted. One that runs out of steps may have up to 50 meV left. The size correction (after Kumagai and Oba) uses a static permittivity of 20 to 24 by axis.", "Only the nearest neighbours are listed, so longer bonds may be left out."], "caution": "Some of these results are doubtful; see the notes after them.", "values": {"host_band_gap_eV": 0.89, "stable_charges": [0, -1], "transition_levels": [{"charges": "0/-1", "above_valence_band_eV": 0.01, "below_conduction_band_eV": 0.88, "kind": "shallow acceptor"}], "formation_energy_with_fermi_level_at_valence_band_top_eV": {"0": 0.39, "-1": 0.4}, "formation_energy_with_fermi_level_in_mid_gap_eV": -0.05, "growth_for_these_energies": {"favours_the_defect": "most", "chemical_potentials_from_elements_at_0_K_eV": {"Si": -0.4, "P": -1.66}, "in_equilibrium_with": ["solid SrAg₅ from the Materials Project", "solid Sr₃P₂ from the Materials Project", "solid Sr₂AgSi₃ (structure by analogy)"]}}, "structure": {"cell": {"a": 4.407, "c": 8.321}, "sites": [["Sr", "2a", 0, 0, 0], ["Ag", "2c", "1/3", "2/3", 0.25], ["P", "2d", "1/3", "2/3", 0.75]], "relaxed_in": "r²SCAN", "starting_structure": "a measured one from the Crystallography Open Database"}, "ground_state": {"method": "r²SCAN", "program": "our DFT code", "energy_above_hull_meV_per_atom": 0, "magnetic_order": "none"}, "notes_on_the_results": {"notes": ["Aligned by the mean electrostatic potential, HSE06's valence-band top lies 0.28 eV below r²SCAN's, and its conduction-band bottom 0.03 eV above r²SCAN's, whose gap is 0.58 eV with the supercell's settings. Unless it is said below, a deep level stays put while those edges move, so its depth changes by that edge's shift.", "The level (0/−1) is shallow: no deeper state of its hole was found by a search that began in PBEsol, and a hydrogen-like model with a calculated band mass of 0.2 free-electron masses binds it by under 0.01 eV.", "At a charge of −1, it has 3 Ag at 2.52 Å and 6 Sr at 3.28 Å, where P had 3 Ag at 2.54 Å and 6 Sr at 3.29 Å.", "With the Fermi level at the valence-band top, the formation energy is 1.14 eV at a charge of +1. By these runs that charge is never stable, and in a larger cell the defect may not keep it.", "With the Fermi level less than 0.49 eV below the conduction-band bottom its energy is below zero, so it would form until it had pushed the Fermi level back.", "The remaining notes are on the crystal's structure and ground state.", "At its size, the gap in r²SCAN is typically 20 to 40% too narrow, by our tests, and can be under half the real one."]}, "run_times": {"this_property": ["Our DFT code, r²SCAN single point (6 atoms, 75 k-points): 5 s on 4 vCPUs (AMD EPYC).", "Our DFT code, HSE06 single point with band energies (6 atoms, 144 k-points, bands at 1 k-point): 20 s on 16 vCPUs (AMD EPYC).", "Our DFT code, r²SCAN single point with band energies (6 atoms, 196 k-points, bands at 4 k-points): 8 s on 4 vCPUs (AMD EPYC).", "Our DFT code, r²SCAN DFPT Γ-point phonons, permittivity and Born charges with their ground state (6 atoms, 405 k-points, further k-points of its own for the field's response): 49 s on 16 vCPUs (AMD EPYC).", "pydefect, finite-size charge corrections, 9 runs: 2 to 3 s each on 4 vCPUs, summing to 21 s.", "Its runs, timed or not, include those on the perfect crystal, and any on an element, but not those behind its hull of competing phases."]}}